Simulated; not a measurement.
{"formula": "MgPd3", "space_group": "P6_3/mmc", "property": "a calculation that gave no result", "of": {"calculation": "magnetocrystalline anisotropy", "settings": {"functional": "r2SCAN", "self-consistent": false}}, "method": {"name": "magnetocrystalline anisotropy, for the crystal as relaxed in r²SCAN", "program": "dft"}, "caution": "The crystal's structure or ground state is in some doubt; see the notes after the results.", "structure": {"cell": {"a": 5.587, "c": 4.514}, "sites": [["Mg", "2c", "1/3", "2/3", 0.25], ["Pd", "6h", 0.8333, 0.6666, 0.25]], "relaxed_in": "r²SCAN", "starting_structure": "a calculated one from the Alexandria database"}, "ground_state": {"method": "r²SCAN", "program": "dft", "energy_above_hull_meV_per_atom": 21, "magnetic_order": "ferromagnetic", "kind_of_order_is_decided_in_this_method": false}, "notes_on_the_results": {"notes": ["The anisotropy is not settled, since in r²SCAN the moments shrink to 0.00 μB or less, from 0.06 in the ground state.", "The remaining notes are on the crystal's structure and ground state.", "The crystal lies 21 meV per atom above another structure of this formula, one from the Materials Project in space group I4/mmm.", "The magnetic order is undecided, since the lowest states are too close to rank with confidence. DFT often gives a metal weak moments that the real one lacks, so this one's may not be real."]}, "run_times": {"this_calculation": ["r²SCAN single point with force-theorem magnetic anisotropy, 2 runs (8 atoms, 392 k-points, spin-polarised): 2.4 to 2.8 min each on 4 vCPUs (Intel Xeon)."]}}